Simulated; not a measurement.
{"formula": "Sc2Te3", "space_group": "P2_1/m", "property": "Seebeck coefficient against doping and temperature", "of": {"carriers": "electrons"}, "method": {"name": "Boltzmann equation at a constant relaxation time, on r²SCAN's bands with spin–orbit coupling and without rVV10", "program": "The DFT code and BoltzTraP2 26.3.1", "known_error": "In our tests on 18 doped crystals with gaps under 1 eV in r²SCAN, it missed 76 measured coefficients by 24 μV/K in the median, and nine in ten by under 100. Our checks add no k-points between the lines that a note describes, so a value can occasionally be off by several times what they show, above all where many bands cross near an edge, as in a supercell."}, "notes": ["The undoped values hang on the gap, and the coefficient above all on the assumption that electrons and holes have the same relaxation time.", "Each mass is that of one parabolic band with as many electrons and the same conductivity or Seebeck coefficient. Those are of the electrons alone, and count the undoped crystal's own among them.", "While one sign of carrier conducts, the coefficient depends on how the relaxation time changes with energy, and not on its length. The second set of values has scattering in proportion to the density of states, which in doped crystals missed measurements by more, nearly always falling short, and sometimes had the wrong sign.", "The highest power factor is sought among the dopings of 10¹⁷ to 10²¹ per cm³ that give the coefficient the carriers' own sign, and leave the Fermi level within 0.5 eV of the gap.", "Doping only moves the Fermi level in the static crystal's bands, which is crude at 10²¹ per cm³. Phonon drag and polarons are left out, and whether the crystal can be so doped or so heated isn't calculated.", "The remaining notes are on the crystal's structure and ground state.", "The ground state's two gaps alone don't show whether spin–orbit coupling has inverted the bands.", "With spin–orbit coupling a gap in r²SCAN+rVV10 is usually too narrow, unless the bands are inverted, so it needn't be nearer the real one than the gap without."], "caution": "Some of these results are doubtful; see the notes after them.", "values": {"net_doping_per_cm3": [1e+18, 1e+19, 1e+20, 1e+21], "seebeck_coefficient_microvolt_per_K": {"300 K": [-441, -380, -201, -63], "600 K": [41, -140, -276, -107], "900 K": [45, 10, -214, -134]}, "seebeck_coefficient_with_scattering_by_density_of_states_microvolt_per_K": {"300 K": [143, -283, -125, -48], "600 K": [198, 186, -144, -84], "900 K": [156, 156, 69, -100]}, "seebeck_coefficient_by_axis_microvolt_per_K": {"best conducting": {"300 K": [-491, -370, -188, -72], "600 K": [-23, -202, -268, -117], "900 K": [-27, -65, -256, -142]}, "second": {"300 K": [-440, -404, -227, -57], "600 K": [-19, -207, -298, -100], "900 K": [7, -35, -234, -129]}, "third": {"300 K": [-212, -337, -155, 5], "600 K": [254, 211, -165, -26], "900 K": [223, 229, 135, -53]}}, "conductivity_over_relaxation_time_1e18_per_ohm_m_s": {"300 K": [0.047, 0.39, 3.8, 32], "600 K": [0.77, 0.77, 3.4, 29], "900 K": [2.9, 2.8, 3.9, 27]}, "conductivity_over_relaxation_time_by_axis_1e18_per_ohm_m_s": {"best conducting": {"300 K": [0.071, 0.63, 6.0, 50], "600 K": [0.92, 0.98, 4.9, 47], "900 K": [3.4, 3.4, 5.6, 44]}, "second": {"300 K": [0.054, 0.45, 4.6, 42], "600 K": [0.86, 0.96, 4.8, 39], "900 K": [3.2, 3.1, 5.0, 35]}, "third": {"300 K": [0.015, 0.1, 0.9, 2.8], "600 K": [0.52, 0.36, 0.57, 2.3], "900 K": [2.0, 1.8, 0.97, 1.9]}}, "undoped_seebeck_coefficient_microvolt_per_K": {"300 K": 122, "600 K": 61, "900 K": 49}, "undoped_seebeck_coefficient_with_scattering_by_density_of_states_microvolt_per_K": {"300 K": 351, "600 K": 197, "900 K": 156}, "undoped_seebeck_coefficient_by_axis_microvolt_per_K": {"best conducting": {"300 K": 145, "600 K": -1, "900 K": -22}, "second": {"300 K": -3, "600 K": 7, "900 K": 12}, "third": {"300 K": 300, "600 K": 253, "900 K": 222}}, "undoped_conductivity_over_relaxation_time_1e18_per_ohm_m_s": {"300 K": 0.032, "600 K": 0.78, "900 K": 2.9}, "undoped_conductivity_over_relaxation_time_by_axis_1e18_per_ohm_m_s": {"best conducting": {"300 K": 0.042, "600 K": 0.93, "900 K": 3.4}, "second": {"300 K": 0.035, "600 K": 0.87, "900 K": 3.2}, "third": {"300 K": 0.02, "600 K": 0.55, "900 K": 2.1}}, "undoped_carriers_of_each_sign_per_cm3": {"300 K": 2.5e+17, "600 K": 7.2e+18, "900 K": 3e+19}, "fermi_level_above_the_conduction_band_bottom_eV": {"300 K": [-0.1, -0.04, 0.03, 0.16], "600 K": [-0.17, -0.14, -0.03, 0.14], "900 K": [-0.2, -0.19, -0.1, 0.12]}, "conductivity_mass_in_electron_masses": {"300 K": [0.71, 0.72, 0.74, 0.89], "600 K": [0.82, 0.82, 0.83, 0.96], "900 K": [0.93, 0.93, 0.94, 1.1]}, "seebeck_mass_in_electron_masses": {"300 K": [1.9, 1.9, 2.1, 2.2], "600 K": [2.1, 2.1, 2.1, 2.0], "900 K": [2.0, 2.0, 1.9, 1.8]}, "highest_power_factor_over_relaxation_time_1e10_W_per_m_K2_s": {"300 K": 19, "600 K": 40, "900 K": 51}, "doping_at_that_power_factor_per_cm3": {"300 K": 3e+20, "600 K": 5e+20, "900 K": 7e+20}, "seebeck_coefficient_at_that_power_factor_microvolt_per_K": {"300 K": -128, "600 K": -161, "900 K": -166}, "gap_of_these_bands_eV": 0.21}, "structure": {"cell": {"a": 7.201, "b": 4.113, "c": 10.368, "beta": 102.78}, "sites": [["Sc", "2e", 0.1324, 0.25, 0.1464], ["Sc", "2e", 0.2701, 0.25, 0.5102], ["Te", "2e", 0.5217, 0.25, 0.3256], ["Te", "2e", 0.748, 0.25, 0.0043], ["Te", "2e", 0.9657, 0.25, 0.6608]], "relaxed_in": "r²SCAN+rVV10", "starting_structure": "a calculated one from the Alexandria database"}, "ground_state": {"method": "r²SCAN+rVV10", "program": "dft", "energy_above_hull_meV_per_atom": 15, "magnetic_order": "none"}, "notes_on_the_results": {"notes": ["The undoped crystal's own electrons and holes change the coefficient by 10 μV/K or more up to 10¹⁸ per cm³ at 300 K, up to 10¹⁹ at 600 K and up to 10²⁰ at 900 K, and the second set's often at heavier doping and lower temperature too. Those values, of which some even have their sign reversed, hang on the gap, and on giving electrons and holes the same relaxation time. r²SCAN usually makes a gap too narrow. HSE06 gives these bands a gap of 0.56 eV.", "The bands have a gap of 0.21 eV, against a gap of 0.48 eV without spin–orbit coupling.", "Within 0.3 eV of their bottom, the conduction bands have minima at the zone-boundary point k = (0.5, 0.5, −0.5) (one valley, shared by 2 bands) and at a point near k = (0.1, 0, 0.25) (2 valleys, 0.06 eV higher). Here k is in the reciprocal axes of the conventional cell. Valleys with a barrier of under 15 meV between them count as one. Where two bands cross, the interpolation can make the crossing look like a valley.", "The sums count the calculated bands' states within 1.2 eV of the band edges, with BoltzTraP2's limit on the Fermi function's argument (fd._FD_XMAX) set to 60. For the second set, our script finds the mean squared velocity at each energy in bins of 0.005 meV, on up to eight randomly shifted k-meshes.", "BoltzTraP2 interpolated the bands from 1,409 k-points that symmetry leaves distinct, and misses further points near the edges by about 1 meV. The crystal's lattice planes lie up to 10.1 Å apart, so each k-point near a band edge was put on a line of 16 across the zone, at right angles to those planes. As a check, the sums were repeated with lines of half as many, and with a Fourier series that is smoother from one line to the next, and on a coarser mesh of the interpolated bands, each time with other random shifts. That changes the given tables of Seebeck coefficients and conductivities by 4% or less, with a coefficient's size taken as at least 86 μV/K and at most 500.", "The values without an axis are for grains of all orientations side by side. In so low a symmetry the axes are the conductivity's principal ones, which are found anew at each doping and temperature. It can conduct under 5% as well along the third as it does at best, so the coefficient there is of little use, and a few carriers of the other sign can set it.", "The remaining notes are on the crystal's structure and ground state.", "The crystal lies 15 meV per atom above another structure of this formula, a measured one (COD 9008008) in space group Fddd.", "In r²SCAN+rVV10, a gap as narrow as this crystal's is often half the real one, or less."]}, "run_times": {"this_property": ["r²SCAN single point, 2 runs (10 atoms): 8 s (36 k-points) and 15 s (120 k-points) on 4 vCPUs (AMD EPYC).", "r²SCAN single point with band energies (10 atoms, 80 k-points, bands at 151 k-points): 14 s on 16 vCPUs (AMD EPYC).", "r²SCAN single point with band energies (10 atoms, 80 k-points, bands at 27 k-points): 15 s on 4 vCPUs (AMD EPYC).", "r²SCAN+SOC single point with band energies, 4 runs (10 atoms, 60 k-points): from 35 s (bands at 39 k-points) to 1.7 min (bands at 153 k-points) on 16 vCPUs (Intel Xeon), summing to 4.5 min.", "r²SCAN+SOC single point with band energies, 5 runs (10 atoms, 60 k-points): from 67 s to 2.5 min (both of those: bands at 201 k-points) on 16 vCPUs (Intel Xeon), summing to 9.1 min.", "BoltzTraP2, band interpolation and Boltzmann transport, 4 runs (10 atoms, 10 bands): from 12 s (710 irreducible k-points) to 33 s (1,409 irreducible k-points) on 4 vCPUs (AMD EPYC), summing to 89 s.", "BoltzTraP2, band interpolation and search for valleys (10 atoms, 10 bands, 412 irreducible k-points): 3 s on 4 vCPUs (Intel Xeon).", "Together these used 3.8 vCPU-hours."]}}